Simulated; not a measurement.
{"formula": "Cd8Te7Se", "space_group": "F-43m", "property": "thermal expansion", "method": {"name": "the quasi-harmonic approximation to first order (Grüneisen's relation), by finite displacements in r²SCAN+rVV10", "program": "The DFT code for the forces and stresses, with our own scripts for the phonons and their sums", "known_error": "In our test of r²SCAN on 31 insulators without moments, mostly simple and all bonded in three dimensions, the mean coefficient near 300 K was typically 9% from the measured one, and nine in ten were within 20%."}, "notes": ["The phonons are frozen waves at 3 special wavevectors, in supercells of up to 64 atoms, with the crystal pulled and pushed by up to 0.8%.", "The modes and the stiffness are kept as at 0 K, so above 300 K a real crystal's coefficient usually rises further than these do.", "The full quasi-harmonic approximation, which lets the crystal soften as it swells and here, as a simplification, takes each frequency as a straight line in the strain, tends to overshoot in insulators.", "The listed modes are at the volume of 0 K, and their Grüneisen parameters are for pressure from all sides. A single mode's is less sure than a group's, above all at a low frequency.", "Left out are defects, melting and other changes of phase, and any anharmonicity beyond the modes' shift with strain.", "A mean coefficient is over the directions, and at one temperature unless a range is named. The bulk moduli are Reuss's bound. Those at 0 and 300 K are the static lattice's at those temperatures' volumes, so they have only the softening that comes from swelling. The modes are grouped by frequency, and their Grüneisen parameters are weighted by heat capacity. Those, the thermal pressures and any compliances are at the volume of 0 K with zero-point motion, and the mean coefficient is the thermal pressure over three times the modulus there.", "Wavevectors q are in the reciprocal axes of the conventional cell.", "The values leave out spin–orbit coupling.", "The remaining notes are on the crystal's structure and ground state.", "Without spin–orbit coupling, a narrow gap in r²SCAN+rVV10 of a compound of Sb, Te, Hg or Tl can be too wide as well as too narrow.", "With spin–orbit coupling a gap in r²SCAN+rVV10 is usually too narrow, so it needn't be nearer the real one than the gap without."], "caution": "The crystal's structure or ground state is in some doubt; see the notes after the results.", "values": {"mean_linear_expansion_at_300_K_1e-6_per_K": 4.6, "mean_linear_expansion_by_temperature_1e-6_per_K": {"100 K": 2.2, "200 K": 4.2, "300 K": 4.6, "400 K": 4.8, "500 K": 4.8, "700 K": 4.9, "1000 K": 4.9, "1300 K": 4.9}, "mean_linear_expansion_from_300_to_1000_K_1e-6_per_K": 4.9, "fully_quasi_harmonic_expansion_at_300_K_1e-6_per_K": 4.8, "mean_gruneisen_parameter_at_300_K": 0.5, "mean_frequency_by_third_of_the_modes_cm-1": {"lowest": 37, "middle": 118, "highest": 155}, "gruneisen_parameter_by_third_of_the_modes": {"lowest": -1.6, "middle": 1.4, "highest": 1.8}, "part_of_mean_expansion_by_third_of_the_modes_1e-6_per_K": {"lowest": -5.1, "middle": 4.3, "highest": 5.4}, "thermal_pressure_at_300_K_MPa_per_K": 0.6, "zero_point_swelling_percent_of_volume": 0.27, "volume_at_300_K_Å3_per_atom": 33.95, "density_at_300_K_g_per_cm3": 5.72, "static_bulk_modulus_GPa": 44, "bulk_modulus_at_0_K_GPa": 43, "bulk_modulus_at_300_K_GPa": 43, "heat_capacity_at_constant_pressure_at_300_K_J_per_K_mol_atoms": 24.4, "specific_heat_at_300_K_J_per_g_K": 0.208, "calculated_wavevectors": [{"at": "q = (1/2, 0, 0)", "percent_of_zone": 25.0, "modes_as_cm-1_and_gruneisen_parameter": [[21, -0.9], [21, -0.9], [29, -2.7], [30, -2.9], [30, -2.9], [30, -2.7], [35, -2.9], [35, -2.9], [38, -2.1], [38, -2.1], [38, -1.4], [38, -0.3], [39, 0.1], [40, -1.4], [40, -1.4], [42, -2.1], [43, -1.6], [99, 0.9], [101, 0.9], [101, 0.9], [102, 0.9], [107, 1.3], [124, 1.2], [125, 1.3], [129, 1.5], [129, 1.5], [140, 1.9], [140, 1.9], [141, 2.1], [143, 2.0], [143, 2.0], [144, 1.6], [146, 1.8], [146, 1.6], [147, 1.8], [147, 1.8], [150, 1.9], [150, 1.9], [151, 1.6], [151, 1.7], [152, 1.9], [154, 1.7], [156, 1.8], [156, 1.8], [160, 1.7], [164, 2.0], [164, 2.0], [173, 1.52]]}, {"at": "q = (1/2, 1/2, 0)", "percent_of_zone": 50.0, "modes_as_cm-1_and_gruneisen_parameter": [[20, -1.5], [29, -2.7], [30, -2.6], [30, -0.6], [35, -2.8], [35, -2.1], [36, -2.2], [36, -1.1], [36, -1.1], [38, -2.0], [39, -1.5], [42, -1.8], [43, -1.6], [47, -0.9], [47, -0.9], [50, -1.0], [57, 1.1], [88, 1.0], [91, 1.0], [105, 1.1], [105, 1.2], [106, 1.3], [106, 1.1], [119, 1.2], [131, 1.5], [137, 1.6], [139, 1.7], [139, 1.8], [141, 2.1], [142, 1.6], [144, 1.8], [144, 1.7], [145, 1.9], [147, 1.7], [147, 1.8], [148, 1.9], [148, 1.9], [150, 1.9], [150, 1.9], [151, 1.9], [154, 1.6], [156, 1.6], [157, 1.8], [158, 1.8], [160, 1.6], [164, 2.0], [167, 1.9], [172, 1.66]]}, {"at": "W", "percent_of_zone": 25.0, "modes_as_cm-1_and_gruneisen_parameter": [[32, -1.6], [32, -1.5], [32, -1.5], [33, -1.5], [38, -1.6], [38, -1.6], [39, -1.5], [39, -1.2], [39, -1.5], [40, -1.3], [40, -1.0], [42, -1.0], [50, -1.0], [50, -1.0], [51, -0.9], [51, -0.8], [78, 1.2], [81, 1.2], [82, 1.2], [83, 1.2], [108, 1.3], [109, 1.2], [109, 1.2], [109, 1.2], [133, 1.5], [134, 1.6], [135, 1.6], [137, 1.6], [141, 2.1], [142, 1.9], [144, 1.9], [144, 1.8], [145, 2.0], [147, 1.7], [148, 1.9], [148, 1.9], [148, 1.8], [149, 1.9], [150, 1.9], [152, 1.9], [156, 1.5], [159, 1.5], [159, 1.5], [160, 1.8], [160, 1.7], [167, 1.9], [169, 1.7], [169, 1.9]]}]}, "structure": {"cell": {"a": 12.931}, "sites": [["Cd", "16e", 0.1254, 0.1254, 0.1254], ["Cd", "16e", 0.6201, 0.6201, 0.6201], ["Te", "4a", 0, 0, 0], ["Te", "24g", 0.5011, 0.25, 0.25], ["Se", "4b", 0.5, 0.5, 0.5]], "relaxed_in": "r²SCAN+rVV10", "starting_structure": "an ordered model of a disordered alloy, made by putting other elements into a structure from the Materials Project or the Crystallography Open Database and relaxing it with the learned potential PET-OMat"}, "ground_state": {"method": "r²SCAN+rVV10", "program": "dft", "energy_above_hull_meV_per_atom": 7, "magnetic_order": "none"}, "notes_on_the_results": {"notes": ["As a check, a set that samples the zone more coarsely (2 special wavevectors, in supercells of up to 32 atoms) gives a mean coefficient of 4.5 × 10⁻⁶/K and a mean Grüneisen parameter of 0.49. Both sets were chosen by the learned potentials PET-OMAD and PET-MAD, which give 4.3 and 6.8 × 10⁻⁶/K for the mean coefficient, on structures that the potentials relaxed and DFT didn't.", "In the coarser set of wavevectors, the Grüneisen parameters of the groups of modes differ by up to 0.08, and their mean frequencies by up to 3%.", "Modes with a negative Grüneisen parameter, which stiffen as the crystal swells, take 5.1 × 10⁻⁶/K from the mean coefficient, which is 53% of what the rest adds. In the coarser set that share is 54%. They lie at 36 cm⁻¹ on average, with 59% of their kinetic energy on Cd.", "In DFT the crystal has no imaginary mode at the wavevectors that were calculated for these numbers, near the volume that zero-point motion gives it. It is stable throughout the zone in the learned potentials PET-OMAD, PET-MAD and PET-OMat, on structures that the potentials relaxed and DFT didn't.", "A separate calculation of its harmonic spectrum, by frozen waves, found no imaginary mode at its own wavevectors.", "The remaining notes are on the crystal's structure and ground state.", "The ground state's band edges weren't searched for again with spin–orbit coupling, so its gap with that may be too wide."]}, "run_times": {"this_property": ["The learned potential PET-OMAD, relaxation, and quasi-harmonic phonons in supercells (16-atom unit cell): 49 s on 4 vCPUs (AMD EPYC).", "The learned potential PET-MAD, relaxation, and quasi-harmonic phonons in supercells (16-atom unit cell): 79 s on 4 vCPUs (Intel Xeon).", "The learned potential PET-OMat, relaxation, and quasi-harmonic phonons in supercells (16-atom unit cell): 68 s on 4 vCPUs (AMD EPYC).", "r²SCAN+rVV10 single point, 12 runs (16 atoms, 5×5×5 k-mesh): 36 to 55 s each on 4 vCPUs (AMD EPYC), summing to 9.0 min.", "r²SCAN+rVV10 single point, 98 runs: from 2.2 min (32 atoms, 60 k-points) to 9.6 min (64 atoms, 36 k-points) on 16 vCPUs (AMD EPYC), summing to 8.7 h.", "Together these used 140 vCPU-hours."]}}